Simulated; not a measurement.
{"formula": "La2Cu2O5", "space_group": "P-1", "property": "Bader charges", "method": {"name": "r²SCAN+U (U = 3 eV on Cu), with Bader's analysis of the density", "program": "our DFT code", "known_error": "In our tests on over 100 crystals, our DFT code's and VASP's mean charges of an element differed by 0.01 e in the median, and by about 0.3 e at most, in perchlorates, where our DFT code's match a calculation with all the electrons."}, "notes": ["Sites are numbered by element in the order of the structure's list, and are given only where an element's atoms differ by 0.05 e or more.", "A Bader charge is not an oxidation state: in a salt it's usually smaller, and in an alloy it also counts how the atoms share the space.", "Our own script averages the atoms' charges, and gives any maximum of the density on a bond between two like atoms of a non-metal or metalloid to those atoms.", "The remaining notes are on the crystal's structure and ground state.", "In our tests on ten oxides and oxychlorides of divalent Cu, the gap in r²SCAN with a U missed measured ones by 0.4 eV on average, and was from 1.0 too narrow to 0.4 too wide.", "r²SCAN+U can choose the wrong magnetic order, or give one to a crystal that really has none."], "caution": "The crystal's structure or ground state is in some doubt; see the notes after the results.", "structure": {"cell": {"a": 3.756, "b": 7.181, "c": 13.884, "alpha": 75.88, "beta": 82.98, "gamma": 74.83}, "sites": [["La", "2i", 0.2609, 0.3067, 0.2294], ["La", "2i", 0.375, 0.2738, 0.9634], ["La", "2i", 0.4566, 0.7522, 0.3037], ["Cu", "2i", 0.032, 0.6307, 0.5577], ["Cu", "2i", 0.0735, 0.9857, 0.8615], ["Cu", "2i", 0.2321, 0.9734, 0.5782], ["O", "1a", 0, 0, 0], ["O", "2i", 0.0708, 0.3445, 0.5769], ["O", "2i", 0.1146, 0.6565, 0.1758], ["O", "2i", 0.1547, 0.9767, 0.7194], ["O", "2i", 0.2207, 0.6253, 0.9166], ["O", "2i", 0.2348, 0.0817, 0.4305], ["O", "2i", 0.3146, 0.5954, 0.6721], ["O", "2i", 0.4266, 0.0154, 0.1383]], "relaxed_in": "r²SCAN+U (U = 3 eV on Cu)", "starting_structure": "a calculated one from the Alexandria database"}, "values": {"mean_charges_e": {"La": 2.12, "Cu": 1.13, "O": -1.3}, "charges_of_unlike_sites_e": {"Cu1": 1.08, "Cu2": 1.15, "Cu3": 1.15, "O1": -1.28, "O2": -1.25, "O3": -1.39, "O4": -1.29, "O5": -1.4, "O6": -1.2, "O7": -1.3, "O8": -1.29}, "mean_basin_volumes_Å3": {"La": 17.6, "Cu": 9.8, "O": 12.4}}, "ground_state": {"method": "r²SCAN+U", "program": "our DFT code", "energy_above_hull_meV_per_atom": 26, "magnetic_order": "antiferromagnetic"}, "notes_on_the_results": {"notes": ["The remaining notes are on the crystal's structure and ground state.", "Another structure of this formula, a measured one (COD 2005541) in space group Pbam, lies 8 meV per atom below the crystal."]}, "run_times": {"this_property": ["Our DFT code, r²SCAN+U single point with Bader charges (54 atoms, 72 k-points, spin-polarised): 5.8 min on 16 vCPUs (AMD EPYC)."]}}